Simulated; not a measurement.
{"formula": "SrCoIrP2", "space_group": "I-4m2", "property": "relaxed structure and formation energy", "method": {"name": "r²SCAN", "program": "dft", "known_error": "On compounds other than oxides and halides in our tests, it missed measured formation enthalpies by 0.06 eV per atom and volumes by 1.6% on average. Its competing phases and elements may have used any of our builds. Put on one zero, their energies agreed within 0.13 meV per atom in nine of ten, but about one magnetic run in fifty ended in another state."}, "notes": ["A learned potential took the relaxation's first steps, and DFT finished it. No distortion of lower symmetry was looked for, except any that an order of spins or orbitals brings, so the crystal may be unstable against one.", "The values with spin–orbit coupling rest on a further run, with no atom moved. All the others leave it out.", "The hull is built from a list of measured and predicted phases of these elements, in the same method. Most of those were relaxed by a learned potential and then loosely by DFT, which in a few left the potential's cell as it was.", "In our tests the cohesive energies of 22 transition metals missed by 0.4 eV per atom on average, and a compound carries its elements' errors in proportion.", "The states at the Fermi level are averaged over about 0.1 eV.", "Our list of phases has no other structure of this formula, so none was compared.", "r²SCAN puts the magnetic metals Cr, Fe and Co too low in energy beside many of their compounds, so one that has been made can seem unstable, most of all where that element is among its competing phases. In our tests, the formation energies of CoSb, Co₂P, Zr₂Co, HfCo₂, FeGe, FeSi and Cr₃Si lay about 0.1 to 0.2 eV per atom above measured ones, but those of Pt's alloys with Cr or Fe (CrPt₃, FePt, FePt₃ and Fe₃Pt) lay about as far below."], "structure": {"cell": {"a": 3.81, "c": 12.089}, "sites": [["Sr", "2a", 0, 0, 0], ["Co", "2c", 0, 0.5, 0.25], ["Ir", "2d", 0, 0.5, 0.75], ["P", "4e", 0, 0, 0.3551]], "relaxed_in": "r²SCAN", "before_relaxation": {"source": "a calculated one from the Alexandria database", "space_group": "I-4m2", "cell": {"a": 3.848, "c": 12.021}, "sites": [["Sr", "2a", 0, 0, 0], ["Co", "2c", 0, 0.5, 0.25], ["Ir", "2d", 0, 0.5, 0.75], ["P", "4e", 0, 0, 0.3564]]}}, "values": {"formation_energy_eV_per_atom": -0.87, "energy_above_hull_meV_per_atom": 71, "cohesive_energy_eV_per_atom": 4.95, "band_gap_eV": 0.0, "states_at_fermi_level_per_eV_per_atom": 0.44, "unenhanced_sommerfeld_coefficient_mJ_per_K2_per_mol_of_atoms": 1.04, "density_g_per_cm3": 7.58, "volume_Å3_per_atom": 17.55, "magnetic_order": "none", "formation_energy_with_spin_orbit_eV_per_atom": -0.864, "band_gap_with_spin_orbit_eV": 0.0, "states_at_fermi_level_with_spin_orbit_per_eV_per_atom": 0.45, "dimensions_of_bonding": 3, "is_polar": false, "nearest_neighbours_Å": {"Co–P": 2.29, "Ir–P": 2.29, "Sr–P": 3.21}, "neighbours": {"Sr": "8 P at 3.21 Å [SrP₈ cube]", "Co": "4 P at 2.29 Å and 4 Ir at 2.69 Å [CoP₄ tetrahedron]", "Ir": "4 P at 2.29 Å and 4 Co at 2.69 Å [IrP₄ tetrahedron]", "P": "2 Co at 2.29 Å, 2 Ir at 2.29 Å and 4 Sr at 3.21 Å"}, "shortest_distances_of_other_pairs_Å": {"Sr–Co": 3.57, "Sr–Ir": 3.57, "Sr–Sr": 3.81, "Co–Co": 3.81, "Ir–Ir": 3.81}, "lowest_mixture_of_other_formulas": [{"formula": "SrCo2P2", "space_group": "I4/mmm", "share_of_atoms": 0.5, "formation_energy_eV_per_atom": -0.845, "structure_is_from": "the Materials Project"}, {"formula": "SrIr2P2", "space_group": "P3_221", "share_of_atoms": 0.5, "formation_energy_eV_per_atom": -1.037, "structure_is_from": "the Materials Project"}], "energy_above_that_mixture_meV_per_atom": 71}, "notes_on_the_results": {"notes": ["Through its 8 P, Sr shares faces with 4 Sr, edges with 4 Sr, 4 Co and 4 Ir, and corners with 8 Co and 8 Ir. Through its 4 P, Co shares edges with 4 Sr and 4 Ir, and corners with 8 Sr and 4 Co (Co–P–Co 113°). Through its 4 P, Ir shares edges with 4 Sr and 4 Co, and corners with 8 Sr and 4 Ir (Ir–P–Ir 113°).", "The formation energy is relative to fcc Sr (ferromagnetic in r²SCAN, unlike the real metal; the moments lower that metal by about 8 meV per Sr atom), ferromagnetic fcc Co (lower in r²SCAN than its usual form), fcc Ir and black P (measured enthalpies usually start from red P or else from white P, which lies higher).", "No lower state came from starting with parallel or opposed spins. The first, coarse run had moments, which died in the relaxation."]}, "run_times": {"relaxation_and_ground_state": ["The learned potential PET-OMat, first guess at the structure, which DFT may not use (5 atoms): 10 s on 4 vCPUs (AMD EPYC).", "r²SCAN single point, 10 runs: from 5 s (5 atoms, 400 k-points, light settings) to 30 s (10 atoms, 200 k-points, spin-polarised, light settings) on 4 vCPUs (AMD EPYC), summing to 2.1 min.", "r²SCAN single point (10 atoms, 288 k-points, spin-polarised, light settings): 18 s on 16 vCPUs (AMD EPYC).", "r²SCAN relaxation, 2 runs (5 atoms, 400 k-points, spin-polarised, 6 steps): 23 to 24 s each on 4 vCPUs (AMD EPYC).", "r²SCAN single point with band energies (5 atoms, 512 k-points, bands at 210 k-points): 17 s on 4 vCPUs (AMD EPYC).", "r²SCAN single point with density of states (5 atoms, 243 k-points, 1,944-point k-mesh for the density of states): 9 s on 4 vCPUs (AMD EPYC).", "r²SCAN+SOC single point with density of states (5 atoms, 243 k-points, 1,944-point k-mesh for the density of states): 15 s on 16 vCPUs (AMD EPYC).", "Together these used 23 vCPU-minutes."]}}